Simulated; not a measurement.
{"formula": "LaGdO2I2", "space_group": "P4mm", "property": "electric field gradients and quadrupole couplings", "method": {"name": "r²SCAN+rVV10", "program": "dft", "known_error": "In our tests on 74 crystals, none a known magnet or with a U, 83 quadrupole couplings lay typically 10% from the measured ones, but small ones can be far off, and in four salts with nearly degenerate d orbitals Fe's Mössbauer splittings were mostly 1.6 to 3 times too large."}, "notes": ["The gradients are for atoms at rest. Vzz is the tensor's principal value of largest size. A coupling is the size of eQVzz/h, for the isotope's tabulated quadrupole moment Q (Stone, IAEA, INDC(NDS)-0833, 2021). A site's number counts its element's sites in the structure's order.", "Spin–orbit coupling is left out, which can move the gradients at and beside Gd and I. In our tests it moved some heavy elements' by next to nothing, and Bi's in Bi₂Se₃ by over half.", "The gradient at Gd is less sure than the known error says: in our tests on three metals, Gd's was 0.4 to 1.6 times the measured one.", "The gradients are those of the magnetic state, whose order, uneven filling of the orbitals or slight distortion can give a site a gradient or an asymmetry that the structure's symmetry forbids. Where it makes a site's atoms differ, the largest is given. An NQR line leaves out the hyperfine field of that order, which would split it.", "The remaining notes are on the crystal's structure and ground state.", "The gap in r²SCAN+rVV10 is typically 20 to 30% too narrow, by our tests.", "With spin–orbit coupling a gap in r²SCAN+rVV10 is usually too narrow, so it needn't be nearer the real one than the gap without.", "r²SCAN+rVV10 can choose the wrong magnetic order, or give one to a crystal that really has none."], "structure": {"cell": {"a": 4.054, "c": 9.202}, "sites": [["La", "1a", 0, 0, 0], ["Gd", "1b", 0.5, 0.5, 0.2514], ["O", "2c", 0.5, 0, 0.1334], ["I", "1a", 0, 0, 0.4533], ["I", "1b", 0.5, 0.5, 0.7931]], "relaxed_in": "r²SCAN+rVV10", "starting_structure": "a calculated one from the Open Quantum Materials Database"}, "values": {"sites": {"La": {"Vzz_1e21_V_per_m2": 8.1, "asymmetry": 0.0, "isotope": "139La", "quadrupole_coupling_size_MHz": 40.3, "highest_NQR_line_MHz": 8.64}, "Gd": {"Vzz_1e21_V_per_m2": 18.4, "asymmetry": 0.0, "isotope": "155Gd", "quadrupole_coupling_size_MHz": 565, "highest_NQR_line_MHz": 283}, "O": {"Vzz_1e21_V_per_m2": -1.17, "asymmetry": 0.35, "isotope": "17O", "quadrupole_coupling_size_MHz": 0.723, "highest_NQR_line_MHz": 0.212}, "I1": {"Vzz_1e21_V_per_m2": -7.82, "asymmetry": 0.0, "Vzz_axis": "along c", "isotope": "127I", "quadrupole_coupling_size_MHz": 130, "highest_NQR_line_MHz": 39.0}, "I2": {"Vzz_1e21_V_per_m2": -0.94, "asymmetry": 0.0, "Vzz_axis": "along c", "isotope": "127I", "quadrupole_coupling_size_MHz": 15.6, "highest_NQR_line_MHz": 4.69}}}, "ground_state": {"method": "r²SCAN+rVV10", "program": "dft", "energy_above_hull_meV_per_atom": 13, "magnetic_order": "antiferromagnetic"}, "notes_on_the_results": {"notes": ["By Löwdin's projections, I1's p orbital along the axis of Vzz holds 1.82 electrons, and the two across it 1.78 each on average; I2's p orbital along the axis of Vzz holds 1.79 electrons, and the two across it 1.77 each on average. These counts move charge from anions to cations, so they compare only between sites with like neighbours, and to about 0.03 electron. In our tests an imbalance of under 0.2 electron followed the gradient poorly."]}, "run_times": {"this_property": ["r²SCAN+rVV10 single point with electric field gradients (12 atoms, 128 k-points, spin-polarised): 2.2 min on 4 vCPUs (Intel Xeon).", "r²SCAN+rVV10 single point (12 atoms, 128 k-points, spin-polarised): 2.9 min on 4 vCPUs (Intel Xeon).", "Together these used 20 vCPU-minutes."]}}